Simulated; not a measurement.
{"formula": "Rb2SrZrSe4", "space_group": "P2/m", "property": "refractive index and optical absorption", "method": {"name": "r²SCAN+rVV10 by independent particles, moved to HSE06's gap, without excitons, local fields, phonons or spin–orbit coupling", "program": "dft", "known_error": "In our tests on 54 crystals with direct gaps over 1.2 eV, it missed the refractive index measured below the gap by 3% on average, while Abbe numbers were about a quarter too high, and absorption near the edge was often only half the measured."}, "notes": ["The onsets share the error of HSE06's gap. In our tests on 150 semiconductors to which it gave 1 to 4 eV, HSE06 missed the measured gap by 0.3 eV on average, and was up to about 1 eV too narrow in ionic ones.", "The remaining notes are on the crystal's structure and ground state.", "The gap in r²SCAN+rVV10 is typically 20 to 30% too narrow, by our tests."], "caution": "Some of these results are doubtful; see the notes after them.", "values": {"refractive_index_at_long_wavelengths": 2.39, "electronic_permittivity": 5.72, "refractive_index_at_589_nm": 2.67, "refractive_index_at_589_nm_by_polarisation": {"at 42° from c": 2.46, "along b": 2.74, "at 26° from a": 2.81}, "birefringence_at_long_wavelengths": 0.209, "birefringence_at_589_nm": 0.346, "abbe_number": null, "onset_of_direct_absorption_at_1_per_μm_eV": 1.84, "onset_above_band_gap_eV": 0.25, "onset_of_direct_absorption_at_10_per_μm_eV": 2.87, "direct_absorption_at_589_nm_per_μm": 2.0, "efficiency_of_an_ideal_solar_cell_0.5_μm_thick_by_direct_absorption_percent": 21.7}, "structure": {"cell": {"a": 7.458, "b": 4.173, "c": 8.198, "beta": 106.59}, "sites": [["Rb", "1a", 0, 0, 0], ["Rb", "1e", 0.5, 0.5, 0], ["Sr", "1f", 0, 0.5, 0.5], ["Zr", "1g", 0.5, 0, 0.5], ["Se", "2m", 0.2697, 0, 0.6992], ["Se", "2n", 0.2955, 0.5, 0.3077]], "relaxed_in": "r²SCAN+rVV10", "starting_structure": "a calculated one from the Alexandria database"}, "ground_state": {"method": "r²SCAN+rVV10", "program": "dft", "energy_above_hull_meV_per_atom": 37, "magnetic_order": "none"}, "notes_on_the_results": {"notes": ["Every transition is moved up by 0.48 eV, which makes the least direct gap 1.59 eV, as in HSE06. That is also its band gap.", "The transition across r²SCAN+rVV10's least direct gap, at Γ, is weak: its Kane energy 2|p|²/m is 0.13 eV, as a mean over polarisations. The first transition at that point whose mean Kane energy is 1 eV or more lies 1.15 eV higher.", "Some polarisation reaches 1 per μm at 1.66 eV, and at 2.72 eV all of them do, a spread of 1.06 eV. The first polarisation lies along b and the last at 27° from c, 90° apart. In between, the strongest absorption falls back to 1.9 per μm, at 2.44 eV.", "Up to 9 eV, the mean ε₂, smoothed by 0.1 eV, has peaks of 0.54 at 2.2 eV, 9.4 at 3.2 eV, 5.9 at 6.0 eV and 4.9 at 7.0 eV.", "Light of 589 nm lies above the direct gap, so the index there is the real part of a complex one, which we haven't tested and which can change fast with the wavelength. The mean index rises by 0.2732 from 656 to 486 nm, for an Abbe number of 6.1, which doesn't count, since the crystal absorbs at or near those wavelengths.", "Sunlight (AM1.5G) offers 25.9 mA/cm² above the band gap of 1.59 eV, of which a film 500 nm thick on a mirror, with no reflection at its front, absorbs 18.4. With only the radiative loss of a perfect absorber with that gap, a film's efficiency would be 21.7%.", "Spin–orbit coupling, which is left out, narrows the band gap by 0.06 eV, and may move the onsets by as much."]}, "run_times": {"this_property": ["HSE06 single point with band energies (8 atoms, 72 k-points, bands at 3 k-points): 14 s on 16 vCPUs (AMD EPYC).", "r²SCAN+rVV10 single point with independent-particle optics (8 atoms, 72 k-points, 36-point k-mesh for the optics, 106 bands, k·p interpolation between the k-points): 27 s on 4 vCPUs (AMD EPYC).", "r²SCAN+rVV10 single point with independent-particle optics (8 atoms, 72 k-points, 1 k-point for the optics, 24 empty bands): 14 s on 4 vCPUs (AMD EPYC).", "Together these used 6.5 vCPU-minutes."]}}